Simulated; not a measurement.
{"formula": "ZnPtTaO6", "space_group": "P4_2nm", "property": "Bader charges", "method": {"name": "r²SCAN, with Bader's analysis of the density", "program": "our DFT code", "known_error": "In our tests on over 100 crystals, our DFT code's and VASP's mean charges of an element differed by 0.01 e in the median, and by about 0.3 e at most, in perchlorates, where our DFT code's match a calculation with all the electrons."}, "notes": ["A Bader charge is not an oxidation state: in a salt it's usually smaller, and in an alloy it also counts how the atoms share the space.", "Our own script averages the atoms' charges, and gives any maximum of the density on a bond between two like atoms of a non-metal or metalloid to those atoms.", "Electrons between the atoms, as in an electride, count as an atom's unless the density has a maximum there.", "The values leave out spin–orbit coupling.", "The remaining notes are on the crystal's structure and ground state.", "Without a U, r²SCAN can turn an insulating oxide or halide with moments into a metal.", "r²SCAN can give a metal moments that are too large, or that the real one lacks, and can choose the wrong order."], "caution": "The crystal's structure or ground state is in some doubt; see the notes after the results.", "values": {"mean_charges_e": {"Zn": 1.44, "Pt": 1.9, "Ta": 3.03, "O": -1.06}, "mean_basin_volumes_Å3": {"Zn": 8.6, "Pt": 11.7, "Ta": 9.1, "O": 11.9}}, "structure": {"cell": {"a": 4.664, "c": 9.258}, "sites": [["Zn", "2a", 0, 0, 0], ["Pt", "2a", 0, 0, 0.3328], ["Ta", "2a", 0, 0, 0.6691], ["O", "4c", 0.1889, 0.1889, 0.5008], ["O", "4c", 0.1982, 0.1982, 0.1735], ["O", "4c", 0.205, 0.205, 0.8243]], "relaxed_in": "r²SCAN", "starting_structure": "a calculated one from the Alexandria database"}, "ground_state": {"method": "r²SCAN", "program": "our DFT code", "energy_above_hull_meV_per_atom": 91, "magnetic_order": "ferromagnetic"}, "notes_on_the_results": {"notes": ["The remaining notes are on the crystal's structure and ground state.", "Spin–orbit coupling takes the ground state's density of states at the Fermi level from 0.30 to 0.55 per eV per atom. So large a change may come from a sharp peak, and is then unreliable.", "Spin–orbit coupling takes the ground state's largest spin moment from 0.28 to 0.15 μB."]}, "run_times": {"this_property": ["Our DFT code, r²SCAN single point with Bader charges (18 atoms, 512 k-points, spin-polarised): 55 s on 16 vCPUs (Intel Xeon)."]}}